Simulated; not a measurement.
{"formula": "K3Li2AuF9", "space_group": "C2/m", "property": "relaxed structure and formation energy", "method": {"name": "r²SCAN", "program": "our DFT code", "known_error": "On oxides and halides in our tests, it missed measured formation enthalpies by 0.07 eV per atom and volumes by 1% on average. Its competing phases and elements may have used any of our builds. Put on one zero, their energies agreed within 0.13 meV per atom in nine of ten, but about one magnetic run in fifty ended in another state."}, "notes": ["A learned potential took the relaxation's first steps, and DFT finished it. No distortion of lower symmetry was looked for, except any that an order of spins or orbitals brings, so the crystal may be unstable against one.", "The values with spin–orbit coupling rest on a further run, with no atom moved and the spins started along c. All the others leave it out. In our tests on six compounds, our DFT code and VASP differed by 0.01 eV per atom on average in the coupling's effect on the formation energy.", "The hull is built from a list of measured and predicted phases of these elements, in the same method. Most of those were relaxed by a learned potential and then loosely by DFT, which in a few left the potential's cell as it was.", "In our tests the cohesive energies of 22 transition metals missed by 0.4 eV per atom on average, and a compound carries its elements' errors in proportion.", "A label such as K1 counts that element's sites, in the structure's order.", "The formation energy is relative to bcc K, bcc Li, fcc Au and F₂ molecules.", "Our list of phases has no other structure of this formula, so none was compared.", "Its gap is called direct or indirect in the zone of the magnetic cell, which is twice as large as the crystal's primitive cell and folds its bands.", "r²SCAN can choose the wrong magnetic order, or give one to a crystal that really has none."], "caution": "Some of these results are doubtful; see the notes after them.", "values": {"formation_energy_eV_per_atom": -2.442, "energy_above_hull_meV_per_atom": 31, "cohesive_energy_eV_per_atom": 3.58, "band_gap_eV": 0.63, "gap_is_direct": false, "least_direct_gap_eV": 0.7, "density_g_per_cm3": 4.01, "volume_Å3_per_atom": 13.77, "magnetic_order": "antiferromagnetic", "kind_of_order_is_decided_in_this_method": true, "net_moment_μB_per_formula_unit": 0.0, "formation_energy_with_spin_orbit_eV_per_atom": -2.454, "band_gap_with_spin_orbit_eV": 0.62, "dimensions_of_bonding": 3, "is_polar": false, "nearest_neighbours_Å": {"Li–F": 1.82, "Au–F": 1.92, "K–F": 2.69}, "neighbours": {"K1": "12 F at 2.82 to 3.03 Å [KF₁₂ cuboctahedron]", "K2": "12 F at 2.69 to 3.34 Å and 1 Li at 2.94 Å [KF₁₂ cuboctahedron]", "Li": "6 F (3 at 1.82 to 1.85 and 3 at 2.35 to 2.40 Å) [LiF₆ octahedron, uneven bonds, angles 75 to 102°]", "Au": "6 F (2 at 1.92 and 4 at 2.05 Å) [AuF₆ octahedron]", "F1 and F2": "2 Li at 1.82 to 1.85 Å (180° apart) and 4 K at 2.69 to 2.87 Å", "F3": "1 Au at 1.92 Å, 1 Li at 2.40 Å and 4 K (1 at 2.82, 2 at 2.89 and 1 at 3.34 Å)", "F4": "1 Au at 2.05 Å, 1 Li at 2.35 Å and 4 K at 2.85 to 3.05 Å"}, "shortest_distances_of_other_pairs_Å": {"K–Au": 3.61, "Li–Li": 3.64, "K–K": 3.94}, "lowest_mixture_of_other_formulas": [{"formula": "KF", "space_group": "Fm-3m", "share_of_atoms": 0.267, "formation_energy_eV_per_atom": -2.929, "structure_is_from": "the Materials Project"}, {"formula": "LiF", "space_group": "Fm-3m", "share_of_atoms": 0.267, "formation_energy_eV_per_atom": -3.171, "structure_is_from": "the Materials Project"}, {"formula": "KAuF6", "space_group": "R-3", "share_of_atoms": 0.267, "formation_energy_eV_per_atom": -1.697, "structure_is_from": "our own calculations"}, {"formula": "KAuF4", "space_group": "I4/mcm", "share_of_atoms": 0.2, "formation_energy_eV_per_atom": -1.965, "structure_is_from": "the Materials Project"}], "energy_above_that_mixture_meV_per_atom": 31}, "structure": {"cell": {"a": 9.904, "b": 5.749, "c": 7.257, "beta": 90.79}, "sites": [["K", "2a", 0, 0, 0], ["K", "4i", 0.3376, 0, 0.2936], ["Li", "4i", 0.3342, 0, 0.8889], ["Au", "2c", 0, 0, 0.5], ["F", "2b", 0, 0.5, 0], ["F", "4e", 0.25, 0.25, 0], ["F", "4i", 0.1489, 0, 0.6713], ["F", "8j", 0.0932, 0.2511, 0.3465]], "relaxed_in": "r²SCAN", "before_relaxation": {"source": "a calculated one from the Alexandria database", "space_group": "P-3m1", "cell": {"a": 5.863, "c": 7.458}, "sites": [["K", "1a", 0, 0, 0], ["K", "2d", "1/3", "2/3", 0.2911], ["Li", "2d", "1/3", "2/3", 0.8905], ["Au", "1b", 0, 0, 0.5], ["F", "3e", 0.5, 0, 0], ["F", "6i", 0.164, 0.836, 0.6589]]}}, "notes_on_the_results": {"notes": ["The crystal's relaxation began in space group P-3m1 with 15 atoms in the primitive cell, and didn't keep that symmetry.", "Through its 6 F, Li shares corners with 3 Li (Li–F–Li 180°) and 3 Au. Through its 6 F, Au shares corners with 6 Li. That count leaves out K.", "The KAuF₆ in the mixture lies 6 meV per atom below a measured form, which is in space group R-3m (COD 1510146).", "The starting structure's symmetry leaves electrons in a partly filled degenerate level, so strains that split it were tried too, and led to this state.", "Without a U, the gap in r²SCAN of a compound with moments on an open d shell can be several times too narrow."]}, "run_times": {"relaxation_and_ground_state": ["The learned potential PET-MAD, first guess at the structure, which DFT may not use (15 atoms): 17 s on 4 vCPUs (AMD EPYC).", "Our DFT code, r²SCAN single point, 5 runs (15 atoms): from 11 s (100 k-points, spin-polarised, light settings) to 22 s (4×4×4 k-mesh, spin-polarised) on 4 vCPUs (Intel Xeon), summing to 84 s.", "Our DFT code, r²SCAN single point, 19 runs (spin-polarised): from 5 s (30 atoms, 72 k-points, light settings) to 50 s (60 atoms, 72 k-points, light settings) on 16 vCPUs, summing to 4.8 min.", "Our DFT code, r²SCAN relaxation, 2 runs (15 atoms, spin-polarised): 7 s (240 k-points, 5 steps) and 43 s (180 k-points, 13 steps) on 16 vCPUs.", "Our DFT code, r²SCAN single point with band energies, 4 runs (30 atoms, spin-polarised): from 13 s (32 k-points, bands at 14 k-points) to 61 s (96 k-points, bands at 59 k-points) on 16 vCPUs, summing to 3.0 min.", "Our DFT code, r²SCAN+SOC single point with band energies (30 atoms, 32 k-points, bands at 14 k-points): 76 s on 16 vCPUs (Intel Xeon).", "Together these used 2.8 vCPU-hours."]}}